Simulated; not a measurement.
{"formula": "Ta6CN", "space_group": "P-31c", "property": "Bader charges", "method": {"name": "r²SCAN, with Bader's analysis of the density", "program": "our DFT code", "known_error": "In our tests on over 100 crystals, our DFT code's and VASP's mean charges of an element differed by 0.01 e in the median, and by about 0.3 e at most, in perchlorates, where our DFT code's match a calculation with all the electrons."}, "notes": ["A Bader charge is not an oxidation state: in a salt it's usually smaller, and in an alloy it also counts how the atoms share the space.", "Our own script averages the atoms' charges, and gives any maximum of the density on a bond between two like atoms of a non-metal or metalloid to those atoms.", "Electrons between the atoms, as in an electride, count as an atom's unless the density has a maximum there.", "The values leave out spin–orbit coupling."], "values": {"mean_charges_e": {"Ta": 0.67, "C": -2.12, "N": -1.89}, "mean_basin_volumes_Å3": {"Ta": 16.5, "C": 10.8, "N": 9.6}}, "structure": {"cell": {"a": 5.262, "c": 9.952}, "sites": [["Ta", "12i", -0.0002, 0.3333, 0.6242], ["C", "2c", "1/3", "2/3", 0.25], ["N", "2b", 0, 0, 0]], "relaxed_in": "r²SCAN", "starting_structure": "a calculated one from the Alexandria database"}, "ground_state": {"method": "r²SCAN", "program": "our DFT code", "energy_above_hull_meV_per_atom": 108, "magnetic_order": "none"}, "run_times": {"this_property": ["Our DFT code, r²SCAN single point with Bader charges (16 atoms, 500 k-points): 17 s on 16 vCPUs (AMD EPYC)."]}}